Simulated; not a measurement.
{"formula": "CuCoTeO6", "space_group": "Pc", "property": "piezoelectric response", "method": {"name": "r²SCAN+U (U = 2.3 eV on Co), from the Berry phases and stresses of strained cells, the Born charges and the vibrations at Γ, at 0 K, with those charges from Berry phases, and with the electronic permittivity in HSE06, in its magnetic order", "program": "dft", "known_error": "In our tests of r²SCAN on three crystals like wurtzite, d₃₃ was 2 to 20% from the measured one, and a soft crystal's coefficients, or those whose electrons' and atoms' parts largely cancel, can be much further off; none of those tests was on a magnet."}, "notes": ["Perturbation theory here doesn't take r²SCAN with spin, so the electronic permittivity, on which k² and g rest in part, is HSE06's. In our tests HSE06's electronic permittivity was 5% below the measured one in MnO, and 7 to 25% below PBEsol+U's in four oxides.", "The coefficients are the independent ones of one domain, in Voigt's notation, with x along a and y in the plane of a and b. e is for a held strain, and d for a free crystal. Both change sign in the inverted crystal.", "The values leave out spin–orbit coupling.", "The remaining notes are on the crystal's structure and ground state.", "r²SCAN binds monovalent Cu in oxides too weakly against divalent Cu and the metal, by about 0.1 eV for each Cu atom in our test against measurement. So it makes Cu₂O unstable against CuO and Cu, though the real one is stable.", "r²SCAN+U can choose the wrong magnetic order, or give one to a crystal that really has none."], "caution": "Some of these results are doubtful; see the notes after them.", "values": {"largest_longitudinal_e_C_per_m2": 0.25, "largest_longitudinal_d_pC_per_N": 1.6, "largest_shear_d_pC_per_N": 2.8, "size_of_hydrostatic_d_pC_per_N": 0.6, "largest_longitudinal_g_mV_m_per_N": 13.7, "largest_thickness_coupling_k2_percent": 0.1, "largest_shear_thickness_coupling_k2_percent": 0.2, "largest_clamped_film_e31f_C_per_m2": 0.28, "largest_harvesting_figure_GPa": 0.7, "e_C_per_m2": {"e11": -0.02, "e12": 0.22, "e13": 0.05, "e15": 0.14, "e24": 0.19, "e26": 0.05, "e31": 0.14, "e32": 0.17, "e33": -0.12, "e35": -0.05}, "d_pC_per_N": {"d11": -1.3, "d12": 1.8, "d13": 0.0, "d15": 1.2, "d24": 1.5, "d26": 0.2, "d31": 0.3, "d32": 0.7, "d33": -0.6, "d35": -0.4}, "elastic_constants_GPa": {"C11": 254, "C12": 178, "C13": 123, "C22": 259, "C23": 130, "C33": 457, "C44": 127, "C55": 124, "C66": 196, "C15": 1.7, "C25": 0.6, "C35": 0.4, "C46": -0.9}}, "structure": {"cell": {"a": 4.482, "b": 4.497, "c": 9.972, "beta": 116.64}, "sites": [["Cu", "2a", 0, 0.2505, 0], ["Co", "2a", 0.3322, 0.2498, 0.3323], ["Te", "2a", 0.6652, 0.2497, 0.6666], ["O", "2a", 0.0248, 0.0517, 0.8301], ["O", "2a", 0.3016, 0.4367, 0.4981], ["O", "2a", 0.3643, 0.0587, 0.1689], ["O", "2a", 0.6264, 0.4419, 0.8304], ["O", "2a", 0.6879, 0.0583, 0.4984], ["O", "2a", 0.97, 0.442, 0.169]], "relaxed_in": "r²SCAN+U (U = 2.3 eV on Co)", "starting_structure": "a calculated one from the Alexandria database"}, "ground_state": {"method": "r²SCAN+U", "program": "dft", "energy_above_hull_meV_per_atom": 11, "magnetic_order": "antiferromagnetic"}, "notes_on_the_results": {"notes": ["Those differ slightly, which adds to the error of any difference between the runs, and can by itself fail a check.", "The longitudinal e is largest in size along (x, y, z) = (0.44, 0.78, 0.44), at +0.25 C/m². Of that, +0.06 comes from the electrons with the atoms held, and +0.19 from the atoms' shifts.", "A plate's most nearly longitudinal thickness vibration has a coupling k² of up to 0.1%, with the plate's normal along (x, y, z) = (0.33, 0.83, 0.44). Along it, the static permittivity with the cell held is 13.0, and the stiffness against stretching is 352 GPa. A shear thickness vibration's k² is up to 0.2%, with the normal along (x, y, z) = (−0.53, 0.00, 0.85). Its motion is along (x, y, z) = (0.92, 0.00, 0.40), with an e of 0.17 C/m² in size and a stiffness at zero field of 111 GPa. The static permittivity along that normal is 12.2.", "In a film that its substrate holds in the plane, the transverse coefficient e₃₁,f, which is the charge on its faces for a stretch in the plane, is up to 0.28 C/m² in size, with the film's normal along (x, y, z) = (−0.76, 0.45, 0.47). With that normal, e₃₁,f is −0.28 C/m² for a stretch along (x, y, z) = (0.15, −0.58, 0.80), against −0.08 for one across that. Of the −0.28, −0.07 comes from the electrons with the atoms held, and −0.21 from the atoms' shifts, to which the vibration at 553 cm⁻¹ (88% O, by kinetic energy) gives −0.11. The harvesting figure e₃₁,f²/ε is up to 0.70 GPa, with the normal along (x, y, z) = (−0.75, 0.45, 0.48), where the film's relative permittivity is 13.0.", "In size, the largest longitudinal d is 1.6 pC/N, along (x, y, z) = (−0.95, 0.00, 0.30). The largest voltage coefficient g of a plate with electrodes on its faces, which is d over the free crystal's permittivity, both along its normal, is 13.7 mV m/N, along (x, y, z) = (−0.95, 0.00, 0.31). The largest shear coefficient of any cut is 2.8 pC/N in size, with the field along (x, y, z) = (0.82, 0.57, 0.05), and the shear in a plane that contains the field. The hydrostatic coefficient, which is the polarisation that an equal pressure on all sides gives, is 0.6 pC/N in size.", "For comparison, the crystal was relaxed again and calculated wholly in PBEsol, with a U of 3.32 eV on Co and 7 eV on Cu. Its volume there is 1.3% larger. Its gap on the k-mesh is then 0.52 eV. That gives a largest longitudinal e of 0.72 C/m² and d of 5.5 pC/N. That relaxation, and any run in PBEsol with phonons or Berry phases, count in this record's times, but not in its values.", "The remaining notes are on the crystal's structure and ground state.", "The crystal's structure is within 0.1 Å of space group P4_2nm.", "The crystal's relaxation began in space group P4_2nm with 18 atoms in the primitive cell, and didn't keep that symmetry.", "A non-collinear magnetic order, of which none was calculated, is likely to be lower.", "Against the structure on which the magnetic orders were first compared, the lowest one's relaxation strains the crystal by up to 1.1% and shifts atoms by up to 0.11 Å.", "The crystal has moments on Cu, which has no U, and in our tests on such compounds the gap in r²SCAN+U was typically a third of HSE06's."]}, "run_times": {"this_property": ["r²SCAN+U finite-difference Γ-point phonons with their ground state (36 atoms, 72 k-points, spin-polarised): 89 min on 16 vCPUs (Intel Xeon).", "r²SCAN+U single point with Berry-phase polarisation, 64 runs (36 atoms, spin-polarised): from 2.0 min to 11 min (both of those: 225 k-points) on 16 vCPUs (Intel Xeon), summing to 4.9 h.", "HSE06 single point (36 atoms, 24 k-points, spin-polarised): 66 min on 16 vCPUs (Intel Xeon).", "HSE06 DFPT permittivity and Born charges with their ground state (36 atoms, 24 k-points, further k-points of its own for the field's response, spin-polarised): 26 min on 32 vCPUs (Intel Xeon).", "PBEsol+U single point, 6 runs (36 atoms, 24 k-points, spin-polarised): 26 to 52 s each on 4 vCPUs (Intel Xeon), summing to 3.7 min.", "PBEsol+U search for the lowest filling of the orbitals (36 atoms, 8 k-points, spin-polarised, light settings): 12 min on 4 vCPUs (Intel Xeon).", "PBEsol+U relaxation (36 atoms, 60 k-points, spin-polarised, 13 steps): 1.8 min on 16 vCPUs (Intel Xeon).", "PBEsol+U single point, 4 runs (36 atoms, spin-polarised): from 3.1 min to 7.2 min (both of those: 128 k-points) on 16 vCPUs (Intel Xeon), summing to 18 min.", "PBEsol+U single point with band energies, 2 runs (36 atoms, 96 k-points, spin-polarised): 52 s (bands at 21 k-points) and 2.8 min (bands at 117 k-points) on 16 vCPUs (Intel Xeon).", "PBEsol+U DFPT Γ-point phonons, permittivity and Born charges with their ground state (36 atoms, 96 k-points, further k-points of its own for the field's response, spin-polarised): 42 min on 16 vCPUs (Intel Xeon).", "PBEsol+U single point with Berry-phase polarisation, 9 runs (36 atoms, 250 k-points, spin-polarised): 87 s to 4.1 min each on 16 vCPUs (Intel Xeon), summing to 23 min.", "Together these used 159 vCPU-hours."]}}